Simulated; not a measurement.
{"formula": "C12H8N2O5", "space_group": "C2/c", "property": "refractive index and optical absorption", "method": {"name": "r²SCAN+rVV10 by independent particles, moved to HSE06's gap, without excitons, local fields, phonons or spin–orbit coupling", "program": "dft", "known_error": "In our tests on three crystals of molecules or rare-gas atoms the refractive index was 6 to 9% too high, partly because their relaxed cells are denser than the measured ones."}, "notes": ["Local fields, which are strong in a molecule or a molecular ion, would lower the index most along its bonds, and can halve the birefringence, though they hardly changed a carbonate's.", "The onsets rest on HSE06's gap, which is too narrow in such crystals, and leave out excitons, which lower a real edge and so take back much of that error, or reverse it. In our two tests, that gap lay 0.3 and 0.4 eV above the measured edge of absorption.", "The remaining notes are on the crystal's structure and ground state.", "In a crystal of molecules, the gap in r²SCAN+rVV10 was typically 35 to 45% narrower than by G₀W₀ in our tests."], "values": {"refractive_index_at_long_wavelengths": 1.9, "electronic_permittivity": 3.62, "refractive_index_at_589_nm": 2.04, "refractive_index_at_589_nm_by_polarisation": {"at 29° from a": 1.63, "along b": 1.99, "at 31° from c": 2.41}, "birefringence_at_long_wavelengths": 0.584, "birefringence_at_589_nm": 0.788, "abbe_number": 6.8, "onset_of_direct_absorption_at_1_per_μm_eV": 2.98, "onset_above_band_gap_eV": 0.04, "onset_of_direct_absorption_at_10_per_μm_eV": 3.06, "direct_absorption_at_589_nm_per_μm": 0, "efficiency_of_an_ideal_solar_cell_0.5_μm_thick_by_direct_absorption_percent": 4.9}, "structure": {"cell": {"a": 12.288, "b": 9.175, "c": 9.514, "beta": 92.59}, "sites": [["C", "8f", 0.0088, 0.2482, 0.0894], ["C", "8f", 0.0317, 0.3143, 0.5322], ["C", "8f", 0.0407, 0.1208, 0.3653], ["C", "8f", 0.1202, 0.2521, 0.6064], ["C", "8f", 0.1282, 0.0573, 0.4411], ["C", "8f", 0.1683, 0.1232, 0.5635], ["H", "8f", 0.0057, 0.4112, 0.9274], ["H", "8f", 0.079, 0.293, 0.1471], ["H", "8f", 0.1639, 0.0427, 0.9035], ["H", "8f", 0.2369, 0.077, 0.6237], ["O", "4e", 0, 0.0461, 0.25], ["O", "8f", 0.1333, 0.4529, 0.7505], ["O", "8f", 0.2306, 0.2636, 0.8088], ["N", "8f", 0.1641, 0.3271, 0.7299]], "relaxed_in": "r²SCAN+rVV10", "starting_structure": "a measured one from the Crystallography Open Database"}, "ground_state": {"method": "r²SCAN+rVV10", "program": "dft", "energy_above_hull_meV_per_atom": 482, "magnetic_order": "none"}, "notes_on_the_results": {"notes": ["Every transition is moved up by 0.75 eV, which makes the least direct gap 2.94 eV, as in HSE06. That is also its band gap.", "The transition across r²SCAN+rVV10's least direct gap, at Γ, is forbidden or nearly so: its Kane energy 2|p|²/m is under 0.01 eV. The first transition at that point whose mean Kane energy is 1 eV or more lies 0.32 eV higher.", "Some polarisation reaches 1 per μm at 2.96 eV, and at 3.41 eV all of them do, a spread of 0.45 eV. The first polarisation lies at 21° from c and the last at 22° from a, 86° apart.", "Up to 10 eV, the mean ε₂, smoothed by 0.1 eV, has 5 peaks, of which the lowest in energy and the most prominent are 6.3 at 3.5 eV, 3.6 at 5.4 eV, 3.8 at 6.0 eV and 2.7 at 6.7 eV.", "Sunlight (AM1.5G) offers 2.2 mA/cm² above the band gap of 2.94 eV, of which a film 500 nm thick on a mirror, with no reflection at its front, absorbs 2.0. With only the radiative loss of a perfect absorber with that gap, a film's efficiency would be 4.9%."]}, "run_times": {"this_property": ["HSE06 single point with band energies (54 atoms, 18 k-points, bands at 5 k-points): 30 s on 16 vCPUs (AMD EPYC).", "r²SCAN+rVV10 single point with independent-particle optics (54 atoms, 36 k-points, 18-point k-mesh for the optics, 226 bands, k·p interpolation between the k-points): 76 s on 16 vCPUs (Intel Xeon).", "r²SCAN+rVV10 single point with independent-particle optics (54 atoms, 36 k-points, 1 k-point for the optics, 70 empty bands): 15 s on 16 vCPUs (AMD EPYC).", "Together these used 32 vCPU-minutes."]}}